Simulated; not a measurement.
{"title": "HF splitting its H–F bond over GaF and NH, with H₂O as the proton's relay, on GaN(10-10), with one F on each top Ga and one H on each top N", "sort": "a cation's further halogenation", "process": "chemical etching, by neutral molecules or atoms in a vacuum, with no ions, light or solvent", "equation": "*GaF + *NH + HF(g) + H₂O(g) → *GaF–F + *NH–H + H₂O(g)", "notation": "A star marks an atom that is bound to the rest of the solid, a dot a dangling bond, and (g) one molecule or atom in the gas. A cation is written with every halogen that touches it, shared ones included, and without its other anions, so that isn't its valence.", "surface": "GaN(10-10), with one F on each top Ga and one H on each top N.", "molecules": ["HF, hydrogen fluoride", "H₂O, water"], "series": [{"series": "A molecule parts over two of the surface's atoms (the etchant: HF; the surface: GaN(10-10), with one F on each top Ga and one H on each top N; the site: 1; the cation's halogens: F; the atoms to which its halves are drawn: Ga and NH)", "what_changes": "the proton's relay", "here": "H₂O"}, {"series": "A molecule parts over two of the surface's atoms (the etchant: HF; the proton's relay: H₂O; the cation's halogens: F; the atoms to which its halves are drawn: a cation and NH)", "what_changes": "the surface and its site", "here": "GaN(10-10), with one F on each top Ga and one H on each top N; site 1, Ga and NH"}], "method": {"slab": "The slab was cut from the bulk crystal, with 4 bilayers and the same ending on its back. That and the lowest 2 bilayers are held. The best arrangements from annealing with the learned potential PET-MAD-S were at most 0.01 eV lower in DFT. For this record DFT relaxed all but the 60 held atoms of the slab's 120 (Ga₄₈N₄₈H₁₂F₁₂), in a periodic cell of 10.85 by 10.35 Å at 118° (0.99 nm²) that is 30 Å high. The cell's sides and the held atoms' places were set beforehand, with our DFT code, another plane-wave PAW code.", "dft": "Plane-wave PAW DFT in VASP 6.6.1, with a cutoff of 500 eV, the Γ point alone, Gaussian smearing of 0.01 eV and a dipole correction. Each gas is one molecule in a box, at the same cutoff. The PAW datasets are VASP's F_GW_new, Ga_d, H_GW, N_GW_new and O_GW_new, whose projectors are applied in real space on slabs. Structures were converged on r²SCAN+rVV10's own forces, to 0.03 eV/Å unless a doubt says otherwise, by our optimiser, in which a learned potential only chooses the next point. Each energy is then a single point from a fresh start, with its total moment held at a whole number. Where a closed shell on a slab had orbitals that polarise easily, or a narrow gap, a start with opposed moments was tried too, and a triplet if that won, if the gap was narrow or, in r²SCAN+rVV10, if one atom had filled and empty levels close together. A molecule with a small gap was tried at other total moments. Other methods began from r²SCAN+rVV10's moments, and on a slab kept an open shell's total. The lowest state is given, and that search can miss a lower one. The values in HSE06-D3(BJ), rev-vdW-DF2 and RPBE are such single points on r²SCAN+rVV10's structures, and not those methods' own minima or saddles. RPBE has no dispersion term, so can put a state that dispersion binds, as it does a large adsorbed molecule, far too high. Short launches in RPBE start each run, seed its spins, and print the charges of r²SCAN+rVV10's orbitals, which they then hold still. Their energies and forces, of which VASP can warn, aren't used. HSE06's exact exchange is on VASP's coarser grid (PRECFOCK = Fast), which by an estimate puts about 1% of such cases off by 0.02 to 0.05 eV, or over 10% of a small value.", "search": "Paths were searched with the potential PET-MAD (PET-MAD-S 1.6, learned from r²SCAN without spin), with D3(BJ) added. From 4 choices of reacting atoms it relaxed 157 poses with the bonds half made, tried to climb from 13 of them to saddles, and drove the bonds from 16 other starts, and found 12 paths, repeats included. The choices were of these sorts: over two bonded atoms; over two atoms that aren't bonded. 4 of the lowest paths were then tried in DFT. The record gives one that runs downhill from the gas if there is one, and otherwise the lowest, preferring those without side reactions. Each saddle has a negative curvature in DFT, and was followed down on both sides. A lower path, or another reaction altogether, may exist. Any barrier between the gas and the path's start wasn't searched for in DFT. Beside those counts, a second search from 30 new starts, with another learned potential, offered DFT one further path. The path that is given came from it. The lowest product was also sought by a second search, from new starts.", "zero_point_terms": "They are harmonic, from the vibrations of 13 atoms at and around the reacting bonds, with all the others held. DFT's are from central differences of 0.03 Å, which soften the turning of an X–H, so that a free H₂'s or HF's reads up to about 200i cm⁻¹. "}, "known_errors": ["This sort of step hasn't been checked against measurements. Where 17 saddles from the same search were set against experiments, mostly for small molecules on silicon and metals, r²SCAN+rVV10's energy from the gas was off by 0.38 eV on average (70% of their mean size), and too low in 16. These checks, and any counts of repeated searches, are from calculations in our DFT code, another code. The quickest 26 of 28 steps that were searched afresh in both codes had the same sort of outcome, though in one a search found only a part of the path. Their r²SCAN+rVV10 barriers and other energies differed by a mean 0.018 eV (under 2%), and by at most 0.05 eV but for two reaction energies (0.13 and 0.28 eV), whose searches probably found different products. The other 2 weren't compared.", "In a random 44 steps with a whole barrier, a harder search from another seed moved that by a mean 0.04 eV (3%), and lowered no highest saddle by over 0.05 eV, but in two it found only a barrier 0.3 or 0.5 eV (5 or 48%) higher. Of eight with a partial or stray path, it lowered one by 1.05 eV (75% of those barriers' mean). Of 11 with no barrier, it gave a saddle in one. ", "Energies are electronic ones, extrapolated to no smearing, with no zero-point, thermal or entropy terms and no spin–orbit coupling. They hold for this slab and coverage, and the slab's size wasn't varied for this case."], "doubts": ["Some of these results are doubtful; see the notes after them."], "reacting_bonds": {"mechanism_searched": "The molecule's F goes to Ga. Its H goes to NH. The proton goes by way of H₂O, which takes it and gives up one of its own.", "site_and_mechanism": "over two bonded atoms", "bonds_to_form": ["Ga85–F121", "O123–H122", "N91–H124"], "bonds_to_break": ["F121–H122", "O123–H124"], "bonds_free_to_break_or_stay": ["Ga85–N91"]}, "outcome": "One saddle was found on the path. The step's largest rise is from the adsorbed complex to the products apart.", "values": [{"quantity": "barrier, for a later part of the step", "definition": "The energy of the saddle less that of the adsorbed complex. The path itself starts 0.49 eV above the latter, and no barrier between those two was calculated.", "eV": {"r²SCAN+rVV10": 1.63, "HSE06-D3(BJ)": 1.95, "rev-vdW-DF2": 1.75, "RPBE": 2.21}, "agreement": "The slab's 3 methods with dispersion span 0.32 eV, or 20% of r²SCAN+rVV10's value.", "zero_point_term_to_add_eV": {"r²SCAN+rVV10": -0.09}}, {"quantity": "saddle's energy from the gas, for a later part of the step", "definition": "The energy of the saddle less that of the reactants apart. It's negative where the saddle lies below the gas's level.", "eV": {"r²SCAN+rVV10": 0.22, "HSE06-D3(BJ)": 0.69, "rev-vdW-DF2": 0.51, "RPBE": 1.58}, "agreement": "The slab's 3 methods with dispersion agree on the sign, and span 0.47 eV, or 214% of r²SCAN+rVV10's value. RPBE, without dispersion, has the same sign as r²SCAN+rVV10.", "zero_point_term_to_add_eV": {"r²SCAN+rVV10": 0.09}}, {"quantity": "reverse barrier, for a part of the step", "definition": "The energy of the saddle less that of the path's end.", "eV": {"r²SCAN+rVV10": 0.37, "HSE06-D3(BJ)": 0.45, "rev-vdW-DF2": 0.3, "RPBE": 0.28}, "agreement": "The slab's 3 methods with dispersion span 0.15 eV, or 41% of r²SCAN+rVV10's value.", "zero_point_term_to_add_eV": {"r²SCAN+rVV10": -0.15}}, {"quantity": "largest rise", "definition": "Each method's own largest rise from one state to a later one, between the reactants and the products, among the states that it calculated. In r²SCAN+rVV10 it's from the adsorbed complex to the products apart.", "eV": {"r²SCAN+rVV10": 2.12, "HSE06-D3(BJ)": 2.18, "rev-vdW-DF2": 2.12, "RPBE": 2.21}, "agreement": "The slab's 3 methods with dispersion span 0.06 eV, or 3% of r²SCAN+rVV10's value.", "zero_point_term_to_add_eV": {"r²SCAN+rVV10": -0.06}}, {"quantity": "adsorption energy", "definition": "The energy of the adsorbed complex less that of the reactants apart. It's negative where the gas binds, before it reacts. Only places near the reacting sites were searched.", "eV": {"r²SCAN+rVV10": -1.41, "HSE06-D3(BJ)": -1.26, "rev-vdW-DF2": -1.23, "RPBE": -0.64}, "agreement": "The slab's 3 methods with dispersion agree on the sign, and span 0.18 eV, or 13% of r²SCAN+rVV10's value. RPBE, without dispersion, has the same sign as r²SCAN+rVV10.", "zero_point_term_to_add_eV": {"r²SCAN+rVV10": 0.18}}, {"quantity": "reaction energy", "definition": "The energy of the products apart less that of the reactants apart. It's negative where the step releases energy. The surface after was relaxed from this path's end, and may not be in its lowest form.", "eV": {"r²SCAN+rVV10": 0.71, "HSE06-D3(BJ)": 0.92, "rev-vdW-DF2": 0.89, "RPBE": 1.41}, "agreement": "The slab's 3 methods with dispersion agree on the sign, and span 0.21 eV, or 30% of r²SCAN+rVV10's value. RPBE, without dispersion, has the same sign as r²SCAN+rVV10.", "zero_point_term_to_add_eV": {"r²SCAN+rVV10": 0.12}}, {"quantity": "reaction energy before anything leaves", "definition": "The energy of the path's end less that of the reactants apart.", "eV": {"r²SCAN+rVV10": -0.15, "HSE06-D3(BJ)": 0.24, "rev-vdW-DF2": 0.21, "RPBE": 1.3}, "agreement": "The slab's 3 methods with dispersion disagree on the sign, and span 0.39 eV, or 260% of r²SCAN+rVV10's value. RPBE, without dispersion, has the opposite sign to r²SCAN+rVV10.", "zero_point_term_to_add_eV": {"r²SCAN+rVV10": 0.24}}, {"quantity": "desorption energy of what leaves", "definition": "The energy of the products apart less that of the path's end. It includes the surface's relaxation afterwards, and no barrier to it was searched for.", "eV": {"r²SCAN+rVV10": 0.86, "HSE06-D3(BJ)": 0.68, "rev-vdW-DF2": 0.68, "RPBE": 0.11}, "agreement": "The slab's 3 methods with dispersion agree on the sign, and span 0.18 eV, or 21% of r²SCAN+rVV10's value. RPBE, without dispersion, has the same sign as r²SCAN+rVV10.", "zero_point_term_to_add_eV": {"r²SCAN+rVV10": -0.12}}], "notes": ["A separate search over sites and conformers found no product of this equation alone that lies more than 0.05 eV below this path's.", "No rate is given, since the barrier or the vibrations that were calculated don't support one."], "states": {"about": "All of these are r²SCAN+rVV10's, unless a key names another method. An atom's number is its place in the cell, and a bonded neighbour is any atom within about 1.3 times the sum of the covalent radii, which at a saddle can be a mere contact. Energies count from the surface before the step, with any arriving gas far away. An imaginary wavenumber is from DFT's curvature along a direction that the optimiser's model gave, so its size is roughly a lower limit. Stiff vibrations are the harmonic ones above 1300 cm⁻¹, of the atoms around the reacting bonds alone. A slab's gap and edges are those of the whole thin slab at its k-points, surface states and underside included, so they aren't the material's own. Where a molecule has no bound empty level, its LUMO is a state of its box. The dipole is the whole cell's, and is positive where its positive end is on top. Bader's charges are from VASP's smooth valence density, in basins that critic2 found, and in tests lay up to 0.23 e from those of our DFT code (about 6% of Si's, and 10% of H's). ", "in_order": [{"state": "the surface before the step", "is": "a minimum", "lengths_Å": {"Ga85–N91": 1.94}, "stiff_vibrations_per_cm": [3362], "bonded_neighbours_Å": {"Ga85": "F97 1.78, N91 1.94, N79 1.94, N81 1.94", "N91": "H103 1.03, Ga85 1.94, Ga76 1.94, Ga74 1.94"}, "bader_charges_e": {"Ga85": 1.75, "N91": -1.53}, "gap_eV": {"r²SCAN+rVV10": 2.9, "HSE06-D3(BJ)": 3.86}, "band_edges_from_the_vacuum_eV": {"r²SCAN+rVV10": {"highest_filled": -8.09, "lowest_empty": -5.19}, "HSE06-D3(BJ)": {"highest_filled": -8.71, "lowest_empty": -4.86}}, "dipole_e_Å": -0.02}, {"state": "the first arriving gas", "is": "a molecule of HF", "lengths_Å": {"F121–H122": 0.92}, "stiff_vibrations_per_cm": [4055], "bonded_neighbours_Å": {"F121": "H122 0.92", "H122": "F121 0.92"}, "bader_charges_e": {"F121": -0.77, "H122": 0.77}, "homo_lumo_gap_eV": {"r²SCAN+rVV10": 9.72, "HSE06-D3(BJ)": 10.73}}, {"state": "the second arriving gas", "is": "a molecule of H₂O", "lengths_Å": {"O123–H124": 0.96}, "stiff_vibrations_per_cm": [1629, 3778, 3882], "bonded_neighbours_Å": {"O123": "H124 0.96, H125 0.96", "H124": "O123 0.96"}, "bader_charges_e": {"O123": -1.25, "H124": 0.62}, "homo_lumo_gap_eV": {"r²SCAN+rVV10": 7.19, "HSE06-D3(BJ)": 7.95}}, {"state": "the adsorbed complex", "is": "a minimum off the path, the lowest that was found with the gas whole, which may lie at another site", "energy_eV": -1.41, "lengths_Å": {"O123–H122": 1.4, "F121–H122": 1.02, "O123–H124": 0.97, "H125–F100": 1.87, "H124–F98": 1.88}, "stiff_vibrations_per_cm": [1312, 1672, 2352, 3347, 3640, 3675], "bonded_neighbours_Å": {"F98": "Ga86 1.79", "F100": "Ga88 1.79", "F121": "H122 1.02", "H122": "F121 1.02", "O123": "H124 0.97, H125 0.97", "H124": "O123 0.97", "H125": "O123 0.97"}, "bader_charges_e": {"F98": -0.76, "F100": -0.76, "F121": -0.81, "H122": 0.74, "O123": -1.26, "H124": 0.67, "H125": 0.67, "sum over the atoms from the gas": 0.01}, "gap_eV": {"r²SCAN+rVV10": 2.9, "HSE06-D3(BJ)": 3.86}, "dipole_e_Å": 0.04}, {"state": "the path's start", "is": "a minimum", "energy_eV": -0.92, "lengths_Å": {"Ga85–F121": 1.97, "O123–H122": 1.09, "N91–H124": 3.91, "F121–H122": 2.85, "O123–H124": 0.97, "Ga85–N91": 1.96}, "other_bonds_since_the_reactants": "Ga87–F121 formed"}, {"state": "the saddle", "is": "a saddle", "energy_eV": 0.22, "lengths_Å": {"Ga85–F121": 1.94, "O123–H122": 0.97, "N91–H124": 1.23, "F121–H122": 2.36, "O123–H124": 1.34, "Ga85–N91": 2.21}, "angles_deg": {"H122–F121–Ga85": 82, "N91–Ga85–F121": 78, "F121–H122–O123": 114, "H124–O123–H122": 105, "O123–H124–N91": 173, "Ga85–N91–H124": 71}, "imaginary_wavenumber_per_cm": 580, "stiff_vibrations_per_cm": [1416, 1647, 1681, 2929, 3219, 3700], "bonded_neighbours_Å": {"Ga85": "F97 1.83, F121 1.94, N81 1.93, N79 2.02, N91 2.21", "N91": "H103 1.05, H124 1.23, Ga74 1.95, Ga76 2.06, Ga85 2.21", "F121": "Ga85 1.94, Ga87 2.12", "H122": "O123 0.97", "O123": "H122 0.97, H125 1.00", "H124": "N91 1.23"}, "bader_charges_e": {"Ga85": 1.84, "N91": -1.57, "F121": -0.78, "H122": 0.69, "O123": -1.28, "H124": 0.55}, "gap_eV": {"r²SCAN+rVV10": 2.89, "HSE06-D3(BJ)": 3.85}, "dipole_e_Å": 0.26, "other_bonds_since_the_reactants": "Ga87–F121 formed"}, {"state": "the path's end", "is": "a minimum", "energy_eV": -0.15, "lengths_Å": {"Ga85–F121": 1.89, "O123–H122": 0.97, "N91–H124": 1.02, "F121–H122": 2.21, "O123–H124": 2.1, "Ga85–N91": 2.88}, "stiff_vibrations_per_cm": [1624, 1694, 3029, 3419, 3436, 3744], "bonded_neighbours_Å": {"Ga85": "F97 1.82, F121 1.89, N79 1.99, N81 2.00, O123 2.32", "N91": "H124 1.02, H103 1.04, Ga74 1.94, Ga76 1.94", "F121": "Ga85 1.89, Ga87 2.34", "H122": "O123 0.97", "O123": "H122 0.97, H125 0.98, Ga85 2.32", "H124": "N91 1.02"}, "bader_charges_e": {"Ga85": 1.85, "N91": -1.51, "F121": -0.76, "H122": 0.67, "O123": -1.31, "H124": 0.5}, "gap_eV": {"r²SCAN+rVV10": 2.89, "HSE06-D3(BJ)": 3.85}, "dipole_e_Å": 0.25, "other_bonds_since_the_reactants": "Ga85–O123 and Ga87–F121 formed"}, {"state": "the surface after the step", "is": "a minimum", "lengths_Å": {"Ga85–F121": 1.83, "N91–H124": 1.03, "Ga85–N91": 2.95}, "stiff_vibrations_per_cm": [1675, 3045, 3125], "bonded_neighbours_Å": {"Ga85": "F97 1.80, F121 1.83, N81 1.95, N79 1.96", "N91": "H124 1.03, H103 1.04, Ga74 1.93, Ga76 1.95", "F121": "Ga85 1.83", "H124": "N91 1.03"}, "bader_charges_e": {"Ga85": 1.82, "N91": -1.52, "F121": -0.73, "H124": 0.53}, "gap_eV": {"r²SCAN+rVV10": 2.9, "HSE06-D3(BJ)": 3.86}, "band_edges_from_the_vacuum_eV": {"r²SCAN+rVV10": {"highest_filled": -8.35, "lowest_empty": -5.45}, "HSE06-D3(BJ)": {"highest_filled": -9.0, "lowest_empty": -5.13}}, "dipole_e_Å": -0.17}, {"state": "the leaving gas", "is": "a molecule of H₂O", "lengths_Å": {"O123–H122": 0.96}, "stiff_vibrations_per_cm": [1637, 3786, 3889], "bonded_neighbours_Å": {"H122": "O123 0.96", "O123": "H125 0.96, H122 0.96"}, "bader_charges_e": {"H122": 0.63, "O123": -1.25}, "homo_lumo_gap_eV": {"r²SCAN+rVV10": 7.19, "HSE06-D3(BJ)": 7.96}}]}, "structures": {"about": "Positions in Å of the reacting groups and the atoms that hold them, with the vacuum along +z. The minima and saddles are r²SCAN+rVV10's. The slab is periodic in its plane, so two bonded atoms may be printed a cell apart.", "the path's start": "Ga74 -4.97 9.12 15.83; Ga76 -2.13 10.60 15.85; N79 -3.37 6.30 15.88; N81 -0.58 7.74 15.83; Ga85 -2.21 7.64 16.88; Ga87 0.42 9.03 16.93; N91 -3.27 9.27 16.71; F97 -2.26 6.40 18.38; H103 -3.42 9.67 17.64; F121 -1.19 8.66 18.21; H122 -2.94 6.75 19.41; O123 -3.77 6.85 20.11; H124 -4.00 7.78 20.25; H125 -4.48 6.37 19.54", "the saddle": "Ga74 -5.01 9.13 15.83; Ga76 -2.12 10.58 15.86; N79 -3.37 6.35 15.87; N81 -0.56 7.75 15.82; Ga85 -2.11 7.51 16.94; Ga87 0.44 9.04 16.92; N91 -3.38 9.31 16.88; F97 -2.09 6.28 18.30; H103 -3.53 10.10 17.56; F121 -1.21 8.68 18.21; H122 -3.07 8.08 19.54; O123 -3.92 8.10 19.07; H124 -3.64 8.66 17.88; H125 -4.22 7.15 19.01", "the path's end": "Ga74 -5.00 9.11 15.85; Ga76 -2.13 10.68 15.84; N79 -3.36 6.29 15.94; N81 -0.63 7.70 15.88; Ga85 -2.07 7.17 17.17; Ga87 0.42 9.03 16.86; N91 -3.45 9.68 16.86; F97 -1.66 6.01 18.51; H103 -3.83 10.33 17.58; F121 -1.46 8.64 18.20; H122 -3.11 7.86 19.45; O123 -3.72 7.58 18.75; H124 -2.95 9.08 17.50; H125 -4.04 6.69 19.00"}, "notes_on_the_results": {"doubts": ["The path's start lies 0.49 eV above the adsorbed complex. No path up to it was converged, so a higher saddle may lie there.", "At the path's start F121–H122 parted already. No saddle was located for that, and one may lie higher."]}, "run_times": ["search for the step's paths with the learned potential PET-MAD and D3(BJ) (125 atoms): 4,690 s on 16 vCPUs (AMD EPYC).", "starts for a second search with the learned potential PET-MAD and D3(BJ) (125 atoms): 186 s on 8 vCPUs (Intel Xeon).", "searches for saddles and their ends with a learned potential, and not DFT (125 atoms): 103 s on one shared H100.", "single points on a second search's paths with the learned potential PET-MAD and D3(BJ) (125 atoms): 94 s on 4 vCPUs (Intel Xeon).", "r²SCAN+rVV10 relaxation in VASP, with the learned potential PET-MAD choosing the steps, 9 runs (120 to 125 atoms): 433 to 2,198 s each on 32 vCPUs (AMD EPYC, Intel Xeon).", "r²SCAN+rVV10 single point in VASP, after a rough start in RPBE, 12 runs (120 to 125 atoms): 350 to 573 s each on 32 vCPUs (AMD EPYC, Intel Xeon).", "r²SCAN+rVV10 relaxation of a molecule in VASP, with the learned potential PET-MAD choosing the steps, 3 runs (2 to 3 atoms): 79 to 144 s each on 8 vCPUs (AMD EPYC, Intel Xeon).", "r²SCAN+rVV10 single point of a molecule in VASP, after a rough start in RPBE, 3 runs (2 to 3 atoms): 79 to 94 s each on 8 vCPUs (AMD EPYC, Intel Xeon).", "r²SCAN+rVV10 search for saddles and their ends in VASP, with the learned potential PET-MAD choosing the steps (125 atoms): 9,507 s on 32 vCPUs (AMD EPYC).", "search for the lowest product with the learned potential PET-MAD and D3(BJ), 2 runs (122 to 125 atoms): 312 to 315 s each on 16 vCPUs (AMD EPYC, Intel Xeon).", "first guesses at the step's saddles with the learned potential PET-MAD and D3(BJ) (122 atoms): 215 s on 16 vCPUs (AMD EPYC).", "relaxations with a learned potential, and not DFT (122 atoms): 40 s on one shared H100.", "checks of the proposed structures with the learned potential PET-MAD and D3(BJ) (122 atoms): 21 s on 8 vCPUs (AMD EPYC).", "rev-vdW-DF2 single point of a molecule in VASP, after a rough start in RPBE, 3 runs (2 to 3 atoms): 34 to 38 s each on 8 vCPUs (AMD EPYC, Intel Xeon).", "RPBE single point of a molecule in VASP, after a rough start in RPBE, 3 runs (2 to 3 atoms): 19 to 20 s each on 8 vCPUs (AMD EPYC, Intel Xeon).", "HSE06-D3(BJ) single point of a molecule in VASP, after a rough start in RPBE, 3 runs (2 to 3 atoms): 25 to 30 s each on 8 vCPUs (AMD EPYC, Intel Xeon).", "rev-vdW-DF2 single point in VASP, after a rough start in RPBE, 5 runs (120 to 125 atoms): 279 to 468 s each on 16 vCPUs (AMD EPYC, Intel Xeon).", "RPBE single point in VASP, after a rough start in RPBE, 5 runs (120 to 125 atoms): 248 to 319 s each on 16 vCPUs (AMD EPYC, Intel Xeon).", "HSE06-D3(BJ) single point in VASP, after a rough start in RPBE, 5 runs (120 to 125 atoms): 840 to 885 s each on 32 vCPUs (AMD EPYC, Intel Xeon).", "r²SCAN+rVV10 force constants by finite differences in VASP, 5 runs (120 to 125 atoms): 7,410 to 19,775 s each on 32 vCPUs (AMD EPYC, Intel Xeon).", "r²SCAN+rVV10 force constants by finite differences in VASP, 3 runs (2 to 3 atoms): 263 to 425 s each on 8 vCPUs (AMD EPYC, Intel Xeon)."]}